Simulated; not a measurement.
{"formula": "Mn2CrO4", "space_group": "P-1", "property": "effective masses", "method": {"name": "r²SCAN+U without spin–orbit coupling or phonons, as the bare bands' conductivity masses, averaged over each edge's carriers at 300 K", "program": "The DFT code and BoltzTraP2 26.3.1"}, "notes": ["A carrier's mass is the harmonic mean over directions.", "The distance to the next band is the least at one k-point, among the states within 0.1 eV of the edge.", "A density-of-states mass is that of one band with both spins which would hold as many carriers.", "The moments are held in their order, which a real crystal may have lost at 300 K. Another order, even of nearly the same energy, can halve or double a heavy mass.", "These masses can depend strongly on the U, and with the same U two codes differed by a quarter in one of our tests. Real carriers in such a crystal may hop as small polarons, which are left out.", "Coordinates of k are in the reciprocal axes of the conventional cell.", "The remaining notes are on the crystal's structure and ground state.", "In our tests on oxides, the gap in r²SCAN with a U missed measured ones by 0.5 eV on average, and was about as often too wide as too narrow.", "r²SCAN+U can choose the wrong magnetic order, or give one to a crystal that really has none."], "caution": "Some of these results are doubtful; see the notes after them.", "values": {"electron_mass_mₑ": 2.3, "electron_masses_by_direction_mₑ": {"at 10° from b": 1.4, "at 15° from [10−1]": 2.8, "at 22° from [1−11]": 4.8}, "electron_density_of_states_mass_mₑ": 2.2, "effective_density_of_conduction_states_at_300_K_per_cm3": 8.4e+19, "conduction_bottom_at": "zone-boundary point k = (0.5, 0.5, 0)", "distance_to_the_next_conduction_band_of_its_spin_eV": 0.13, "distance_to_the_conduction_bottom_of_the_other_spin_eV": 0.03, "hole_mass_mₑ": 3.0, "hole_masses_by_direction_mₑ": {"at 19° from [10−1]": 1.6, "at 20° from [1−10]": 3.2, "at 5° from [111]": 24}, "hole_density_of_states_mass_mₑ": 3.8, "effective_density_of_valence_states_at_300_K_per_cm3": 1.9e+20, "valence_top_at": "zone-boundary point k = (0.5, 0.5, 0)", "distance_to_the_next_valence_band_of_its_spin_eV": 0.09, "distance_to_the_valence_top_of_the_other_spin_eV": 0.13}, "structure": {"cell": {"a": 5.924, "b": 5.931, "c": 10.344, "alpha": 76.05, "beta": 75.25, "gamma": 61.91}, "sites": [["Mn", "1a", 0, 0, 0], ["Mn", "1b", 0, 0, 0.5], ["Mn", "2i", 0.0625, 0.567, 0.3097], ["Mn", "2i", 0.2686, 0.7326, 0.7498], ["Mn", "2i", 0.4235, 0.9455, 0.1903], ["Cr", "1c", 0, 0.5, 0], ["Cr", "1e", 0.5, 0.5, 0], ["Cr", "1f", 0.5, 0, 0.5], ["Cr", "1h", 0.5, 0.5, 0.5], ["O", "2i", 0.0775, 0.1573, 0.1183], ["O", "2i", 0.1341, 0.6492, 0.102], ["O", "2i", 0.1463, 0.0996, 0.6103], ["O", "2i", 0.1634, 0.6228, 0.6267], ["O", "2i", 0.354, 0.3842, 0.8919], ["O", "2i", 0.361, 0.8572, 0.3974], ["O", "2i", 0.3861, 0.8307, 0.8725], ["O", "2i", 0.4022, 0.3447, 0.3847]], "relaxed_in": "r²SCAN+U (U = 1.7 eV on Mn and 1 eV on Cr)", "starting_structure": "a calculated one from the Materials Project"}, "ground_state": {"method": "r²SCAN+U", "program": "dft", "energy_above_hull_meV_per_atom": 12, "magnetic_order": "ferrimagnetic"}, "notes_on_the_results": {"notes": ["The gap of these bands, 1.00 eV, is well under HSE06's, 2.31, but HSE06 can overstate the gaps of such compounds, so either may be the nearer.", "The remaining notes are on the crystal's structure and ground state.", "Its opposed Mn and Cr moments are equal, as in an antiferromagnet, and it counts as ferrimagnetic only because no symmetry relates their sites."], "on_the_method": {"known_error": "We have no test on magnets or on bands as narrow as its holes', whose masses depend strongly on the functional and the U, and whose real carriers often hop as small polarons."}}, "run_times": {"this_property": ["r²SCAN+U single point with band energies, 6 runs (28 atoms, 140 k-points, spin-polarised): from 41 s (bands at 1 k-point) to 2.5 min (bands at 320 k-points) on 16 vCPUs (AMD EPYC), summing to 10 min.", "BoltzTraP2, band interpolation and Boltzmann transport (28 atoms, 9 bands, 618 irreducible k-points): 12 s on 4 vCPUs (AMD EPYC).", "Together these used 2.7 vCPU-hours."]}}